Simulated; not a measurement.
{"formula": "Hf3ZrAl8", "space_group": "P3m1", "property": "electric field gradients and quadrupole couplings", "method": {"name": "r²SCAN", "program": "our DFT code", "known_error": "In our tests on 74 crystals, 83 quadrupole couplings of various elements lay typically 10% from the measured ones, and within 25% four times in five, though small ones can be far off."}, "notes": ["The gradients are for atoms at rest. Vzz is the tensor's principal value of largest size. A coupling is the size of eQVzz/h, for the isotope's tabulated quadrupole moment Q (Stone, IAEA, INDC(NDS)-0833, 2021). A site's number counts its element's sites in the structure's order.", "Spin–orbit coupling is left out, which can move the gradients at and beside Hf. In our tests it moved some heavy elements' by next to nothing, and Bi's in Bi₂Se₃ by over half."], "caution": "Some of these results are doubtful; see the notes after them.", "structure": {"cell": {"a": 5.245, "c": 8.668}, "sites": [["Hf", "1a", 0, 0, 0], ["Hf", "1a", 0, 0, 0.3707], ["Hf", "1b", "1/3", "2/3", 0.4982], ["Zr", "1b", "1/3", "2/3", 0.8709], ["Al", "1c", "2/3", "1/3", 0.4348], ["Al", "1c", "2/3", "1/3", 0.9354], ["Al", "3d", 0.4958, 0.5042, 0.1856], ["Al", "3d", 0.8375, 0.1625, 0.6842]], "relaxed_in": "r²SCAN", "starting_structure": "a calculated one from the Alexandria database"}, "values": {"sites": {"Hf1": {"Vzz_1e21_V_per_m2": -3.02, "asymmetry": 0.0, "isotope": "177Hf", "quadrupole_coupling_size_MHz": 246, "highest_NQR_line_MHz": 52.7}, "Hf2": {"Vzz_1e21_V_per_m2": -3.11, "asymmetry": 0.0, "isotope": "177Hf", "quadrupole_coupling_size_MHz": 254, "highest_NQR_line_MHz": 54.3}, "Hf3": {"Vzz_1e21_V_per_m2": -2.39, "asymmetry": 0.0, "isotope": "177Hf", "quadrupole_coupling_size_MHz": 195, "highest_NQR_line_MHz": 41.8}, "Zr": {"Vzz_1e21_V_per_m2": -1.18, "asymmetry": 0.0, "isotope": "91Zr", "quadrupole_coupling_size_MHz": 5.01, "highest_NQR_line_MHz": 1.5}, "Al1": {"Vzz_1e21_V_per_m2": 1.45, "asymmetry": 0.0, "Vzz_axis": "along c", "isotope": "27Al", "quadrupole_coupling_size_MHz": 5.13, "highest_NQR_line_MHz": 1.54}, "Al2": {"Vzz_1e21_V_per_m2": 1.62, "asymmetry": 0.0, "Vzz_axis": "along c", "isotope": "27Al", "quadrupole_coupling_size_MHz": 5.75, "highest_NQR_line_MHz": 1.72}, "Al3": {"Vzz_1e21_V_per_m2": 0.43, "asymmetry": 0.33, "Vzz_axis": "at right angles to c", "isotope": "27Al", "quadrupole_coupling_size_MHz": 1.51, "highest_NQR_line_MHz": 0.445}, "Al4": {"Vzz_1e21_V_per_m2": -0.43, "asymmetry": 0.99, "isotope": "27Al", "quadrupole_coupling_size_MHz": 1.51, "highest_NQR_line_MHz": 0.4}}}, "ground_state": {"method": "r²SCAN", "program": "our DFT code", "energy_above_hull_meV_per_atom": 1, "magnetic_order": "none"}, "repeats": [{"of": "a calculation of field gradients", "report": ["Electric field gradients at Al, by VASP in r²SCAN, for the crystal at rest. Vzz is the tensor's principal value of largest size, in 10²¹ V/m², and η its asymmetry. C_Q is the size of eQVzz/h, for ²⁷Al, which has spin 5/2 and Q = +146.6 mb. Every atom is held where it was in our DFT code's calculation of the field gradients.", "Al1: Vzz = +1.15 along c and η = 0, so ²⁷Al has C_Q = 4.08 MHz and its highest NQR line at 1.22 MHz.", "Al2: Vzz = +1.35 along c and η = 0, so ²⁷Al has C_Q = 4.78 MHz and its highest NQR line at 1.43 MHz.", "Al3: Vzz = −0.121 at right angles to c and η = 0.85, so ²⁷Al has C_Q = 0.430 MHz and its highest NQR line at 0.117 MHz.", "Al4: Vzz = −0.28 at right angles to c and η = 0.17, so ²⁷Al has C_Q = 1.00 MHz and its highest NQR line at 0.298 MHz.", "Of these sites Al2 counts, since its gradient is the largest.", "Vzz at other sites: Hf1 −2.88, Hf2 −2.86, Hf3 −2.15, Zr −1.13.", "Spin–orbit coupling is left out, which can move the gradients at and beside Hf.", "In our tests in r²SCAN, gradients of over 10²¹ V/m² differed between the two codes by 2.5% in the median, and by 14% or more at one site in ten.", "The number of sites follows from the structure, which the repeat holds, so it isn't checked."]}], "notes_on_the_results": {"notes": ["By Löwdin's projections, Al1's p orbital along the axis of Vzz holds 0.64 electrons, and the two across it 0.82 each on average; Al2's p orbital along the axis of Vzz holds 0.64 electrons, and the two across it 0.83 each on average; Al3's p orbital along the axis of Vzz holds 0.71 electrons, and the two across it 0.83 each on average. These counts move charge from anions to cations, so they compare only between sites with like neighbours, and to about 0.03 electron. In our tests an imbalance of under 0.2 electron followed the gradient poorly.", "At Hf1, Hf2, Hf3 and Zr, a coarser mesh of k-points may change the gradient by up to a quarter, or by 0.04 × 10²¹ V/m² where it is small.", "Where the asymmetry is near 1, Vzz's sign and axis say little."]}, "run_times": {"this_property": ["Our DFT code, r²SCAN single point with electric field gradients (12 atoms, 1,125 k-points): 12 s on 16 vCPUs (AMD EPYC).", "Our DFT code, r²SCAN single point with electric field gradients (12 atoms, 450 k-points): 27 s on 4 vCPUs (AMD EPYC).", "Our DFT code, r²SCAN single point (12 atoms, 450 k-points): 39 s on 4 vCPUs (AMD EPYC).", "Together these used 7.6 vCPU-minutes."]}}